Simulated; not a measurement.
{"formula": "Ti4Nb2Ge3N3", "space_group": "C2/c", "property": "plasma frequency and Fermi velocity", "method": {"name": "r²SCAN", "program": "The DFT code and BoltzTraP2 26.3.1", "known_error": "In our tests on 28 metals, its plasma frequencies missed the measured ones by 13% in the median and were mostly too high, most of all in the magnets Fe and FeSn, at 1.7 and 2.6 times the measured."}, "notes": ["BoltzTraP2 interpolated the bands from 1357 irreducible k-points. The sums over the Fermi surface are at 300 K, without spin–orbit coupling. The plasma frequency is Drude's, unscreened. All electrons are taken to have one mean free path λ, which isn't calculated. Correlations that make electrons heavier are left out."], "structure": {"cell": {"a": 9.355, "b": 5.421, "c": 12.934, "beta": 103.9}, "sites": [["Ti", "8f", 0.1123, 0.0887, 0.0876], ["Ti", "8f", 0.2236, 0.0807, 0.4124], ["Nb", "8f", 0.05, 0.4202, 0.9092], ["Ge", "4e", 0, 0.925, 0.25], ["Ge", "8f", 0.1718, 0.4109, 0.2511], ["N", "4c", 0.25, 0.25, 0], ["N", "8f", 0.0889, 0.2331, 0.5001]], "relaxed_in": "r²SCAN", "starting_structure": "a calculated one from the Open Quantum Materials Database"}, "values": {"plasma_frequency_eV": 3.98, "rms_fermi_velocity_1e5_m_per_s": 4.11, "resistivity_times_mean_free_path_1e-16_ohm_m2": 14.4, "lowest_plasma_frequency_eV": 2.74, "highest_plasma_frequency_eV": 4.51, "resistivity_times_mean_free_path_along_best_axis_1e-16_ohm_m2": 11.6, "resistivity_times_mean_free_path_along_worst_axis_1e-16_ohm_m2": 27.6}, "ground_state": {"method": "r²SCAN", "program": "dft", "energy_above_hull_meV_per_atom": 125, "magnetic_order": "none"}, "notes_on_the_results": {"notes": ["The plasma frequency is 4.51 eV at 3° from a, 4.43 along b and 2.74 at 3° from the normal to the ab plane, with a root mean square of 3.98. On their own k-mesh, these sums have 0.48 states per eV and atom at the Fermi level.", "The resistivity times λ is 11.6 × 10⁻¹⁶ Ω m² at 3° from a, 11.7 along b and 27.6 at 3° from the normal to the ab plane, with a harmonic mean of 14.4."]}, "run_times": {"this_property": ["r²SCAN single point with band energies, 8 runs (24 atoms, 144 k-points): from 21 s (bands at 70 k-points) to 3.1 min (bands at 679 k-points) on 16 vCPUs (Intel Xeon), summing to 14 min.", "BoltzTraP2, band interpolation and Boltzmann transport, 4 runs (24 atoms): from 6 s (12 bands, 70 irreducible k-points) to 15 s (13 bands, 1,357 irreducible k-points) on 4 vCPUs (AMD EPYC), summing to 34 s.", "Together these used 3.8 vCPU-hours."]}}